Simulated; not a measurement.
{"material": "amorphous Zn₀.₆Ho₀.₄O₁.₂ on GaN", "family": "amorphous insulators on GaN and silicon carbide", "design": {"channel": "GaN", "host": "Zn", "guest": "Ho", "share": 0.4, "nitrogen": 0}, "what": "one periodic stack of amorphous Zn₀.₆Ho₀.₄O₁.₂ and GaN(0001), with two interfaces", "formula": "Ga120Ho22Zn33H18N120O75", "method": "Quenched from the melt with the learned potential PET-MAD, and partly relaxed in r²SCAN (our DFT code) with the channel's inner planes held. The barriers use this stack's line-up, HSE06 edges for the channel, and dielectric-dependent PBE0 edges for the vibrating glass. The channel is two mirrored halves, whose backs are capped with hydrogen and face each other across a gap.", "check_against_measurements": {"summary": "Barriers for holes were compared with 18 photoemission values from three groups, mostly of simple oxides on GaN. A change of insulator within one group's values was 0.63 eV off, against 1.03 eV for predicting no change, but among the metal oxides alone it was hardly better than predicting no change. Barriers for electrons failed the same check (1.6 eV off, no better than no change), and oxynitrides, the interface's own dipole and the other properties are unchecked.", "properties": {"barrier for holes": {"bar": "missed, with an error in a change of 0.63 eV, where 0.5 was allowed and predicting no change gives 1.03", "least_change_taken_as_resolved": "0.65 eV"}}, "failed": {"barrier for electrons": "an error in a change of 1.63 eV, against a bar of 0.50 and 1.60 for predicting no change"}}, "known_limit": "Against 12 measured cases on GaN and SiC, ten of this method's conduction edges were within about 0.8 eV, as often high as low. MgO's was about 3 eV too low, and that of an oxide of Al and Ti 1.5 eV too high. So a change in the barrier for electrons between insulators was no better than predicting none. Where our DFT code holds a lanthanide's 4f shell in the core, it uses pslibrary's PAW files with an added f projector. That projector was set by agreement with VASP, so a repeat in VASP isn't wholly independent.", "caveats": ["The learned potential treated Ho as Y. DFT has Ho with its 4f shell in the core, so the edges leave out any 4f levels.", "By our own rule, a cell is partly crystallised if its cations' strongest Bragg peak is over half a perfect crystal's. Glassy ones have 0.15 to 0.4 of it, and some lie between.", "The hybrid's gaps of these glasses can miss those of real films by about 2 eV either way. Silica's is 9.9 eV against a measured 8.9 (Afanas'ev and Stesmans, 2000), and MgO's barriers on GaN are 2.3 eV for holes and 0.1 for electrons, against a measured 1.2 and 2.8 (Supardan and colleagues, 2019)."], "against_photoemission": "This very pair wasn't compared. In the check's ZnO on GaN, the barrier for holes is 0.71 eV below one group's measured value. This design may miss by another amount.", "quench_ps": 13.8, "partly_crystallised": false, "strongest_bragg_peak_of_the_cations": 0.337, "barriers_ev": {"electrons": 0.434, "holes": 0.56}, "r2scan_gap_at_one_k_point_ev": 2.231, "largest_force_left_ev_angstrom": 0.073, "structure_from_learned_potential": {"lattice_angstrom": [[9.567, 5.524, 0.0], [-9.567, 5.524, 0.0], [0.0, 0.0, 47.091]], "sites_fractional": [["Ga", 0.0004, 0.4972, 0.5948], ["Ga", 0.1642, 0.8331, 0.5944], ["Ga", 0.9982, 0.9974, 0.5975], ["Ga", 0.1675, 0.3332, 0.5932], ["Ga", 0.3322, 0.6638, 0.5947], ["Ga", 0.3322, 0.1634, 0.595], ["Ga", 0.5006, 0.4994, 0.5971], ["Ga", 0.6658, 0.8334, 0.5963], ["Ga", 0.4989, 0.9947, 0.5954], ["Ga", 0.6677, 0.3308, 0.5971], ["Ga", 0.8324, 0.6662, 0.5966], ["Ga", 0.8293, 0.1625, 0.5951], ["N", 0.1653, 0.6653, 0.5819], ["N", 0.3337, 0.9973, 0.5817], ["N", 0.1642, 0.1626, 0.5821], ["N", 0.3363, 0.4996, 0.5816], ["N", 0.4993, 0.83, 0.5818], ["N", 0.5018, 0.3329, 0.5833], ["N", 0.6658, 0.6659, 0.583], ["N", 0.8332, 0.9977, 0.5825], ["N", 0.6632, 0.1643, 0.5823], ["N", 0.8324, 0.4983, 0.583], ["N", 0.9969, 0.8323, 0.5823], ["N", 0.9972, 0.33, 0.5815], ["Ga", 0.1666, 0.6666, 0.5404], ["Ga", 0.3337, 0.9997, 0.5404], ["Ga", 0.1658, 0.1652, 0.5407], ["Ga", 0.3346, 0.5003, 0.5403], ["Ga", 0.5003, 0.8331, 0.5405], ["Ga", 0.5006, 0.3337, 0.5412], ["Ga", 0.6665, 0.6666, 0.5412], ["Ga", 0.8337, 0.9995, 0.5409], ["Ga", 0.6661, 0.1667, 0.5407], ["Ga", 0.8329, 0.4999, 0.541], ["Ga", 0.9992, 0.8334, 0.5408], ["Ga", 0.9993, 0.3328, 0.5402], ["N", 0.0, 0.5, 0.5271], ["N", 0.1667, 0.8333, 0.5271], ["N", 0.0, 0.0, 0.5271], ["N", 0.1667, 0.3333, 0.5271], ["N", 0.3333, 0.6667, 0.5271], ["N", 0.3333, 0.1667, 0.5271], ["N", 0.5, 0.5, 0.5271], ["N", 0.6667, 0.8333, 0.5271], ["N", 0.5, 0.0, 0.5271], ["N", 0.6667, 0.3333, 0.5271], ["N", 0.8333, 0.6667, 0.5271], ["N", 0.8333, 0.1667, 0.5271], ["Ga", 0.0, 0.5, 0.4855], ["Ga", 0.1667, 0.8333, 0.4855], ["Ga", 0.0, 0.0, 0.4855], ["Ga", 0.1667, 0.3333, 0.4855], ["Ga", 0.3333, 0.6667, 0.4855], ["Ga", 0.3333, 0.1667, 0.4855], ["Ga", 0.5, 0.5, 0.4855], ["Ga", 0.6667, 0.8333, 0.4855], ["Ga", 0.5, 0.0, 0.4855], ["Ga", 0.6667, 0.3333, 0.4855], ["Ga", 0.8333, 0.6667, 0.4855], ["Ga", 0.8333, 0.1667, 0.4855], ["N", 0.1667, 0.6667, 0.4719], ["N", 0.3333, 1.0, 0.4719], ["N", 0.1667, 0.1667, 0.4719], ["N", 0.3333, 0.5, 0.4719], ["N", 0.5, 0.8333, 0.4719], ["N", 0.5, 0.3333, 0.4719], ["N", 0.6667, 0.6667, 0.4719], ["N", 0.8333, 1.0, 0.4719], ["N", 0.6667, 0.1667, 0.4719], ["N", 0.8333, 0.5, 0.4719], ["N", 0.0, 0.8333, 0.4719], ["N", 1.0, 0.3333, 0.4719], ["Ga", 0.1667, 0.6667, 0.4304], ["Ga", 0.3333, 1.0, 0.4304], ["Ga", 0.1667, 0.1667, 0.4304], ["Ga", 0.3333, 0.5, 0.4304], ["Ga", 0.5, 0.8333, 0.4304], ["Ga", 0.5, 0.3333, 0.4304], ["Ga", 0.6667, 0.6667, 0.4304], ["Ga", 0.8333, 1.0, 0.4304], ["Ga", 0.6667, 0.1667, 0.4304], ["Ga", 0.8333, 0.5, 0.4304], ["Ga", 0.0, 0.8333, 0.4304], ["Ga", 1.0, 0.3333, 0.4304], ["N", 0.0, 0.5, 0.4168], ["N", 0.1667, 0.8333, 0.4168], ["N", 0.0, 0.0, 0.4168], ["N", 0.1667, 0.3333, 0.4168], ["N", 0.3333, 0.6667, 0.4168], ["N", 0.3333, 0.1667, 0.4168], ["N", 0.5, 0.5, 0.4168], ["N", 0.6667, 0.8333, 0.4168], ["N", 0.5, 0.0, 0.4168], ["N", 0.6667, 0.3333, 0.4168], ["N", 0.8333, 0.6667, 0.4168], ["N", 0.8333, 0.1667, 0.4168], ["Ga", 0.0, 0.5, 0.3752], ["Ga", 0.1667, 0.8333, 0.3752], ["Ga", 0.0, 0.0, 0.3752], ["Ga", 0.1667, 0.3333, 0.3752], ["Ga", 0.3333, 0.6667, 0.3752], ["Ga", 0.3333, 0.1667, 0.3752], ["Ga", 0.5, 0.5, 0.3752], ["Ga", 0.6667, 0.8333, 0.3752], ["Ga", 0.5, 0.0, 0.3752], ["Ga", 0.6667, 0.3333, 0.3752], ["Ga", 0.8333, 0.6667, 0.3752], ["Ga", 0.8333, 0.1667, 0.3752], ["N", 0.1667, 0.6667, 0.3616], ["N", 0.3333, 1.0, 0.3616], ["N", 0.1667, 0.1667, 0.3616], ["N", 0.3333, 0.5, 0.3616], ["N", 0.5, 0.8333, 0.3616], ["N", 0.5, 0.3333, 0.3616], ["N", 0.6667, 0.6667, 0.3616], ["N", 0.8333, 1.0, 0.3616], ["N", 0.6667, 0.1667, 0.3616], ["N", 0.8333, 0.5, 0.3616], ["N", 0.0, 0.8333, 0.3616], ["N", 1.0, 0.3333, 0.3616], ["H", 0.3333, 1.0, 0.34], ["H", 0.1667, 0.1667, 0.34], ["H", 0.3333, 0.5, 0.34], ["H", 0.5, 0.8333, 0.34], ["H", 0.6667, 0.6667, 0.34], ["H", 0.6667, 0.1667, 0.34], ["H", 0.8333, 0.5, 0.34], ["H", 0.0, 0.8333, 0.34], ["H", 1.0, 0.3333, 0.34], ["Ga", 0.005, 0.5025, 0.0004], ["Ga", 0.1594, 0.8317, 0.0001], ["Ga", 0.0042, 0.0072, 0.9989], ["Ga", 0.1724, 0.338, 0.004], ["Ga", 0.3377, 0.6735, 0.9994], ["Ga", 0.3312, 0.167, 0.9996], ["Ga", 0.4979, 0.5021, 0.9971], ["Ga", 0.6682, 0.8394, 0.9976], ["Ga", 0.4968, 0.0021, 0.9964], ["Ga", 0.6629, 0.3357, 0.0001], ["Ga", 0.8363, 0.6711, 0.0073], ["Ga", 0.8269, 0.1683, 0.0009], ["N", 0.1687, 0.6686, 0.0137], ["N", 0.3292, 0.9979, 0.0125], ["N", 0.1681, 0.1683, 0.0148], ["N", 0.339, 0.5088, 0.0141], ["N", 0.5032, 0.8398, 0.0125], ["N", 0.4978, 0.3375, 0.013], ["N", 0.6664, 0.6691, 0.0123], ["N", 0.8345, 0.0036, 0.0129], ["N", 0.6601, 0.1682, 0.0135], ["N", 0.8356, 0.5019, 0.0132], ["N", 0.9988, 0.8401, 0.0151], ["N", 0.9992, 0.3343, 0.0143], ["Ga", 0.1676, 0.667, 0.055], ["Ga", 0.3338, 0.9999, 0.0543], ["Ga", 0.1669, 0.166, 0.0556], ["Ga", 0.3351, 0.5022, 0.0553], ["Ga", 0.5007, 0.835, 0.0542], ["Ga", 0.4992, 0.3341, 0.0545], ["Ga", 0.6642, 0.6669, 0.0551], ["Ga", 0.8337, 0.0001, 0.0544], ["Ga", 0.6649, 0.1658, 0.0548], ["Ga", 0.8336, 0.4983, 0.0558], ["Ga", 0.0019, 0.8362, 0.0563], ["Ga", 0.9995, 0.333, 0.0555], ["N", 0.0, 0.5, 0.0687], ["N", 0.1667, 0.8333, 0.0687], ["N", 0.0, 0.0, 0.0687], ["N", 0.1667, 0.3333, 0.0687], ["N", 0.3333, 0.6667, 0.0687], ["N", 0.3333, 0.1667, 0.0687], ["N", 0.5, 0.5, 0.0687], ["N", 0.6667, 0.8333, 0.0687], ["N", 0.5, 0.0, 0.0687], ["N", 0.6667, 0.3333, 0.0687], ["N", 0.8333, 0.6667, 0.0687], ["N", 0.8333, 0.1667, 0.0687], ["Ga", 0.0, 0.5, 0.1103], ["Ga", 0.1667, 0.8333, 0.1103], ["Ga", 0.0, 0.0, 0.1103], ["Ga", 0.1667, 0.3333, 0.1103], ["Ga", 0.3333, 0.6667, 0.1103], ["Ga", 0.3333, 0.1667, 0.1103], ["Ga", 0.5, 0.5, 0.1103], ["Ga", 0.6667, 0.8333, 0.1103], ["Ga", 0.5, 0.0, 0.1103], ["Ga", 0.6667, 0.3333, 0.1103], ["Ga", 0.8333, 0.6667, 0.1103], ["Ga", 0.8333, 0.1667, 0.1103], ["N", 0.1667, 0.6667, 0.1239], ["N", 0.3333, 1.0, 0.1239], ["N", 0.1667, 0.1667, 0.1239], ["N", 0.3333, 0.5, 0.1239], ["N", 0.5, 0.8333, 0.1239], ["N", 0.5, 0.3333, 0.1239], ["N", 0.6667, 0.6667, 0.1239], ["N", 0.8333, 1.0, 0.1239], ["N", 0.6667, 0.1667, 0.1239], ["N", 0.8333, 0.5, 0.1239], ["N", 0.0, 0.8333, 0.1239], ["N", 1.0, 0.3333, 0.1239], ["Ga", 0.1667, 0.6667, 0.1655], ["Ga", 0.3333, 1.0, 0.1655], ["Ga", 0.1667, 0.1667, 0.1655], ["Ga", 0.3333, 0.5, 0.1655], ["Ga", 0.5, 0.8333, 0.1655], ["Ga", 0.5, 0.3333, 0.1655], ["Ga", 0.6667, 0.6667, 0.1655], ["Ga", 0.8333, 1.0, 0.1655], ["Ga", 0.6667, 0.1667, 0.1655], ["Ga", 0.8333, 0.5, 0.1655], ["Ga", 0.0, 0.8333, 0.1655], ["Ga", 1.0, 0.3333, 0.1655], ["N", 0.0, 0.5, 0.179], ["N", 0.1667, 0.8333, 0.179], ["N", 0.0, 0.0, 0.179], ["N", 0.1667, 0.3333, 0.179], ["N", 0.3333, 0.6667, 0.179], ["N", 0.3333, 0.1667, 0.179], ["N", 0.5, 0.5, 0.179], ["N", 0.6667, 0.8333, 0.179], ["N", 0.5, 0.0, 0.179], ["N", 0.6667, 0.3333, 0.179], ["N", 0.8333, 0.6667, 0.179], ["N", 0.8333, 0.1667, 0.179], ["Ga", 0.0, 0.5, 0.2206], ["Ga", 0.1667, 0.8333, 0.2206], ["Ga", 0.0, 0.0, 0.2206], ["Ga", 0.1667, 0.3333, 0.2206], ["Ga", 0.3333, 0.6667, 0.2206], ["Ga", 0.3333, 0.1667, 0.2206], ["Ga", 0.5, 0.5, 0.2206], ["Ga", 0.6667, 0.8333, 0.2206], ["Ga", 0.5, 0.0, 0.2206], ["Ga", 0.6667, 0.3333, 0.2206], ["Ga", 0.8333, 0.6667, 0.2206], ["Ga", 0.8333, 0.1667, 0.2206], ["N", 0.1667, 0.6667, 0.2342], ["N", 0.3333, 1.0, 0.2342], ["N", 0.1667, 0.1667, 0.2342], ["N", 0.3333, 0.5, 0.2342], ["N", 0.5, 0.8333, 0.2342], ["N", 0.5, 0.3333, 0.2342], ["N", 0.6667, 0.6667, 0.2342], ["N", 0.8333, 1.0, 0.2342], ["N", 0.6667, 0.1667, 0.2342], ["N", 0.8333, 0.5, 0.2342], ["N", 0.0, 0.8333, 0.2342], ["N", 1.0, 0.3333, 0.2342], ["H", 0.3333, 1.0, 0.2559], ["H", 0.1667, 0.1667, 0.2559], ["H", 0.3333, 0.5, 0.2559], ["H", 0.5, 0.8333, 0.2559], ["H", 0.6667, 0.6667, 0.2559], ["H", 0.6667, 0.1667, 0.2559], ["H", 0.8333, 0.5, 0.2559], ["H", 0.0, 0.8333, 0.2559], ["H", 1.0, 0.3333, 0.2559], ["O", 0.6945, 0.3264, 0.7377], ["Zn", 0.1284, 0.6145, 0.7678], ["Ho", 0.5008, 0.1933, 0.9339], ["Zn", 0.8442, 0.08, 0.7621], ["Zn", 0.6396, 0.3875, 0.822], ["O", 0.6629, 0.8392, 0.6358], ["Ho", 0.7071, 0.6871, 0.7792], ["O", 0.9379, 0.18, 0.8022], ["O", 0.467, 0.081, 0.7982], ["O", 0.3361, 0.685, 0.9596], ["O", 0.382, 0.2476, 0.9019], ["O", 0.1382, 0.7515, 0.742], ["Ho", 0.1511, 0.3051, 0.7714], ["Zn", 0.6423, 0.1436, 0.6578], ["O", 0.243, 0.7987, 0.9144], ["O", 0.8209, 0.4793, 0.8417], ["Zn", 0.0119, 0.3025, 0.9521], ["O", 0.3474, 0.3397, 0.7919], ["Zn", 0.1649, 0.6724, 0.6504], ["O", 0.2375, 0.5312, 0.7676], ["Zn", 0.8279, 0.5419, 0.8821], ["O", 0.4886, 0.6904, 0.6848], ["O", 0.4253, 0.8419, 0.7447], ["O", 0.8357, 0.6618, 0.7431], ["Zn", 0.332, 0.5229, 0.9424], ["O", 0.6639, 0.3537, 0.961], ["Ho", 0.8212, 0.0066, 0.6673], ["O", 0.8283, 0.6632, 0.6361], ["O", 0.944, 0.7801, 0.7983], ["O", 0.1287, 0.0675, 0.7782], ["Zn", 0.9932, 0.3175, 0.6484], ["O", 0.1894, 0.3479, 0.9651], ["Ho", 0.9655, 0.0511, 0.8786], ["Zn", 0.161, 0.6696, 0.946], ["O", 0.8218, 0.1841, 0.9619], ["O", 0.1708, 0.3423, 0.632], ["O", 0.9984, 0.9964, 0.6378], ["O", 0.7338, 0.1955, 0.8439], ["Zn", 0.2422, 0.1649, 0.7136], ["O", 0.8518, 0.861, 0.9124], ["O", 0.129, 0.0949, 0.8419], ["Zn", 0.7082, 0.6531, 0.7125], ["O", 0.3252, 0.1518, 0.6338], ["O", 0.612, 0.6462, 0.8202], ["O", 0.1315, 0.0347, 0.9011], ["O", 0.1293, 0.9669, 0.708], ["Ho", 0.5027, 0.3838, 0.7421], ["Zn", 0.4901, 0.4029, 0.8762], ["O", 0.9943, 0.7095, 0.8878], ["O", 0.6585, 0.5157, 0.8973], ["O", 0.4769, 0.2718, 0.8432], ["O", 0.958, 0.5059, 0.7889], ["O", 0.0231, 0.0167, 0.9601], ["O", 0.1582, 0.835, 0.6337], ["O", 0.4253, 0.8339, 0.8679], ["O", 0.8187, 0.1598, 0.6342], ["O", 0.1927, 0.5199, 0.6996], ["Ho", 0.1949, 0.7554, 0.8688], ["O", 0.084, 0.7738, 0.9647], ["O", 0.2976, 0.2875, 0.6794], ["O", 0.5535, 0.0871, 0.8981], ["O", 0.6762, 0.0855, 0.7609], ["Zn", 0.7574, 0.0568, 0.822], ["O", 0.49, 0.012, 0.9575], ["O", 0.3226, 0.6568, 0.6341], ["O", 0.806, 0.8051, 0.6853], ["Zn", 0.5743, 0.1873, 0.766], ["Zn", 0.2221, 0.4549, 0.8669], ["Zn", 0.0124, 0.3486, 0.8991], ["Zn", 0.8229, 0.3661, 0.9446], ["O", 0.2674, 0.3313, 0.7329], ["O", 0.0116, 0.4864, 0.9602], ["Ho", 0.2038, 0.2112, 0.9315], ["Zn", 0.0949, 0.3222, 0.7102], ["Zn", 0.5151, 0.9243, 0.7792], ["O", 0.5057, 0.5024, 0.6372], ["O", 0.6803, 0.331, 0.638], ["O", 0.4064, 0.5059, 0.8573], ["O", 0.802, 0.9359, 0.8468], ["O", 0.652, 0.4512, 0.7838], ["O", 0.5688, 0.9047, 0.8167], ["O", 0.332, 0.1696, 0.9607], ["O", 0.2118, 0.4289, 0.91], ["O", 0.5545, 0.6117, 0.7452], ["O", 0.0132, 0.2035, 0.678], ["Ho", 0.5657, 0.7539, 0.8547], ["O", 0.6789, 0.8469, 0.9588], ["Ho", 0.9644, 0.982, 0.811], ["Zn", 0.6649, 0.6779, 0.6543], ["O", 0.5872, 0.4667, 0.6985], ["Ho", 0.95, 0.3695, 0.8295], ["Ho", 0.0223, 0.8684, 0.7501], ["O", 0.0058, 0.4919, 0.635], ["Ho", 0.3524, 0.9576, 0.7178], ["O", 0.2776, 0.9644, 0.8474], ["Ho", 0.3862, 0.6414, 0.7303], ["Ho", 0.3274, 0.4961, 0.6642], ["Zn", 0.9145, 0.6215, 0.8151], ["Ho", 0.6555, 0.6726, 0.9267], ["O", 0.9614, 0.2494, 0.7406], ["Zn", 0.8494, 0.9979, 0.9426], ["O", 0.8568, 0.3823, 0.9037], ["O", 0.9668, 0.6216, 0.682], ["Zn", 0.3338, 0.987, 0.6517], ["O", 0.2702, 0.8067, 0.6822], ["Zn", 0.1158, 0.6458, 0.7063], ["Zn", 0.8214, 0.4878, 0.7588], ["O", 0.5369, 0.7295, 0.9026], ["Zn", 0.7246, 0.2241, 0.8835], ["Zn", 0.1603, 0.1734, 0.6508], ["Zn", 0.8444, 0.5032, 0.6525], ["Ho", 0.3057, 0.1355, 0.8083], ["Ho", 0.4969, 0.0307, 0.8446], ["O", 0.4955, 0.5231, 0.9583], ["Zn", 0.4402, 0.477, 0.8182], ["Ho", 0.4656, 0.8687, 0.92], ["O", 0.8407, 0.9101, 0.768], ["O", 0.9717, 0.1673, 0.9183], ["Zn", 0.761, 0.2018, 0.7241], ["O", 0.71, 0.0904, 0.6907], ["O", 0.4966, 0.9793, 0.6351], ["O", 0.0232, 0.2741, 0.8626], ["O", 0.1309, 0.5514, 0.8493], ["Zn", 0.2719, 0.1069, 0.8712], ["Ho", 0.0396, 0.847, 0.9245], ["Zn", 0.4825, 0.8138, 0.6557], ["Ho", 0.4981, 0.3154, 0.6647], ["O", 0.3932, 0.1506, 0.7418], ["O", 0.4594, 0.1132, 0.6818], ["Ho", 0.0055, 0.8273, 0.6681]]}, "structure_after_r2scan": {"lattice_angstrom": [[9.567, 5.524, 0.0], [-9.567, 5.524, 0.0], [0.0, 0.0, 47.091]], "sites_fractional": [["Ga", 0.9995, 0.4952, 0.5949], ["Ga", 0.1641, 0.8327, 0.5951], ["Ga", 0.9976, 0.9965, 0.5977], ["Ga", 0.1668, 0.3318, 0.5933], ["Ga", 0.3314, 0.6626, 0.5952], ["Ga", 0.3319, 0.1627, 0.5953], ["Ga", 0.5001, 0.4979, 0.5974], ["Ga", 0.6644, 0.8322, 0.5972], ["Ga", 0.4987, 0.9939, 0.5957], ["Ga", 0.6675, 0.33, 0.5975], ["Ga", 0.8311, 0.6654, 0.5974], ["Ga", 0.8286, 0.1611, 0.5955], ["N", 0.1647, 0.6647, 0.5822], ["N", 0.3331, 0.9964, 0.5819], ["N", 0.1638, 0.1615, 0.5822], ["N", 0.3358, 0.4986, 0.5818], ["N", 0.4985, 0.8289, 0.582], ["N", 0.5017, 0.332, 0.5833], ["N", 0.6652, 0.6653, 0.5833], ["N", 0.8323, 0.9962, 0.5827], ["N", 0.6633, 0.1639, 0.5825], ["N", 0.832, 0.4981, 0.5833], ["N", 0.9966, 0.8312, 0.5827], ["N", 0.9966, 0.3285, 0.5815], ["Ga", 0.1666, 0.6667, 0.5407], ["Ga", 0.3336, 0.9996, 0.5407], ["Ga", 0.1658, 0.1651, 0.5408], ["Ga", 0.3346, 0.5003, 0.5406], ["Ga", 0.5003, 0.8329, 0.5408], ["Ga", 0.5007, 0.3337, 0.5414], ["Ga", 0.6665, 0.6667, 0.5415], ["Ga", 0.8335, 0.9992, 0.5412], ["Ga", 0.6661, 0.1667, 0.5409], ["Ga", 0.8327, 0.4999, 0.5413], ["Ga", 0.9991, 0.8332, 0.5411], ["Ga", 0.9992, 0.3325, 0.5403], ["N", 0.0, 0.5, 0.5271], ["N", 0.1667, 0.8333, 0.5271], ["N", 0.0, 0.0, 0.5271], ["N", 0.1667, 0.3333, 0.5271], ["N", 0.3333, 0.6667, 0.5271], ["N", 0.3333, 0.1667, 0.5271], ["N", 0.5, 0.5, 0.5271], ["N", 0.6667, 0.8333, 0.5271], ["N", 0.5, 0.0, 0.5271], ["N", 0.6667, 0.3333, 0.5271], ["N", 0.8333, 0.6667, 0.5271], ["N", 0.8333, 0.1667, 0.5271], ["Ga", 0.0, 0.5, 0.4855], ["Ga", 0.1667, 0.8333, 0.4855], ["Ga", 0.0, 0.0, 0.4855], ["Ga", 0.1667, 0.3333, 0.4855], ["Ga", 0.3333, 0.6667, 0.4855], ["Ga", 0.3333, 0.1667, 0.4855], ["Ga", 0.5, 0.5, 0.4855], ["Ga", 0.6667, 0.8333, 0.4855], ["Ga", 0.5, 0.0, 0.4855], ["Ga", 0.6667, 0.3333, 0.4855], ["Ga", 0.8333, 0.6667, 0.4855], ["Ga", 0.8333, 0.1667, 0.4855], ["N", 0.1667, 0.6667, 0.4719], ["N", 0.3333, 1.0, 0.4719], ["N", 0.1667, 0.1667, 0.4719], ["N", 0.3333, 0.5, 0.4719], ["N", 0.5, 0.8333, 0.4719], ["N", 0.5, 0.3333, 0.4719], ["N", 0.6667, 0.6667, 0.4719], ["N", 0.8333, 1.0, 0.4719], ["N", 0.6667, 0.1667, 0.4719], ["N", 0.8333, 0.5, 0.4719], ["N", 0.0, 0.8333, 0.4719], ["N", 1.0, 0.3333, 0.4719], ["Ga", 0.1667, 0.6667, 0.4304], ["Ga", 0.3333, 1.0, 0.4304], ["Ga", 0.1667, 0.1667, 0.4304], ["Ga", 0.3333, 0.5, 0.4304], ["Ga", 0.5, 0.8333, 0.4304], ["Ga", 0.5, 0.3333, 0.4304], ["Ga", 0.6667, 0.6667, 0.4304], ["Ga", 0.8333, 1.0, 0.4304], ["Ga", 0.6667, 0.1667, 0.4304], ["Ga", 0.8333, 0.5, 0.4304], ["Ga", 0.0, 0.8333, 0.4304], ["Ga", 1.0, 0.3333, 0.4304], ["N", 0.0, 0.5, 0.4168], ["N", 0.1667, 0.8333, 0.4168], ["N", 0.0, 0.0, 0.4168], ["N", 0.1667, 0.3333, 0.4168], ["N", 0.3333, 0.6667, 0.4168], ["N", 0.3333, 0.1667, 0.4168], ["N", 0.5, 0.5, 0.4168], ["N", 0.6667, 0.8333, 0.4168], ["N", 0.5, 0.0, 0.4168], ["N", 0.6667, 0.3333, 0.4168], ["N", 0.8333, 0.6667, 0.4168], ["N", 0.8333, 0.1667, 0.4168], ["Ga", 0.0, 0.5, 0.3752], ["Ga", 0.1667, 0.8333, 0.3752], ["Ga", 0.0, 0.0, 0.3752], ["Ga", 0.1667, 0.3333, 0.3752], ["Ga", 0.3333, 0.6667, 0.3752], ["Ga", 0.3333, 0.1667, 0.3752], ["Ga", 0.5, 0.5, 0.3752], ["Ga", 0.6667, 0.8333, 0.3752], ["Ga", 0.5, 0.0, 0.3752], ["Ga", 0.6667, 0.3333, 0.3752], ["Ga", 0.8333, 0.6667, 0.3752], ["Ga", 0.8333, 0.1667, 0.3752], ["N", 0.1667, 0.6667, 0.3616], ["N", 0.3333, 1.0, 0.3616], ["N", 0.1667, 0.1667, 0.3616], ["N", 0.3333, 0.5, 0.3616], ["N", 0.5, 0.8333, 0.3616], ["N", 0.5, 0.3333, 0.3616], ["N", 0.6667, 0.6667, 0.3616], ["N", 0.8333, 1.0, 0.3616], ["N", 0.6667, 0.1667, 0.3616], ["N", 0.8333, 0.5, 0.3616], ["N", 0.0, 0.8333, 0.3616], ["N", 1.0, 0.3333, 0.3616], ["H", 0.3333, 1.0, 0.34], ["H", 0.1667, 0.1667, 0.34], ["H", 0.3333, 0.5, 0.34], ["H", 0.5, 0.8333, 0.34], ["H", 0.6667, 0.6667, 0.34], ["H", 0.6667, 0.1667, 0.34], ["H", 0.8333, 0.5, 0.34], ["H", 0.0, 0.8333, 0.34], ["H", 1.0, 0.3333, 0.34], ["Ga", 0.0067, 0.502, 0.9999], ["Ga", 0.1598, 0.8313, 0.9993], ["Ga", 0.0066, 0.0079, 0.9986], ["Ga", 0.1745, 0.338, 0.0035], ["Ga", 0.3396, 0.6737, 0.999], ["Ga", 0.3331, 0.1671, 0.9992], ["Ga", 0.5002, 0.503, 0.997], ["Ga", 0.6711, 0.8395, 0.9974], ["Ga", 0.4979, 0.0012, 0.9959], ["Ga", 0.6644, 0.3357, 0.9997], ["Ga", 0.8382, 0.6712, 0.0066], ["Ga", 0.8281, 0.1682, 0.0006], ["N", 0.1702, 0.6691, 0.0133], ["N", 0.3303, 0.9974, 0.0121], ["N", 0.1706, 0.1689, 0.0147], ["N", 0.3406, 0.509, 0.0139], ["N", 0.5054, 0.8399, 0.0121], ["N", 0.4998, 0.3379, 0.0128], ["N", 0.6682, 0.6691, 0.0124], ["N", 0.8367, 0.0042, 0.0128], ["N", 0.6611, 0.1678, 0.0133], ["N", 0.8373, 0.5016, 0.013], ["N", 0.0006, 0.8403, 0.0148], ["N", 0.0013, 0.3342, 0.0141], ["Ga", 0.1678, 0.6672, 0.0547], ["Ga", 0.3337, 0.9997, 0.054], ["Ga", 0.1673, 0.1662, 0.0554], ["Ga", 0.3352, 0.5023, 0.055], ["Ga", 0.5009, 0.8351, 0.0539], ["Ga", 0.4993, 0.3341, 0.0544], ["Ga", 0.6645, 0.6669, 0.0549], ["Ga", 0.834, 0.0003, 0.0543], ["Ga", 0.6648, 0.1657, 0.0546], ["Ga", 0.8337, 0.4983, 0.0555], ["Ga", 0.002, 0.8363, 0.056], ["Ga", 0.9997, 0.333, 0.0553], ["N", 0.0, 0.5, 0.0687], ["N", 0.1667, 0.8333, 0.0687], ["N", 0.0, 0.0, 0.0687], ["N", 0.1667, 0.3333, 0.0687], ["N", 0.3333, 0.6667, 0.0687], ["N", 0.3333, 0.1667, 0.0687], ["N", 0.5, 0.5, 0.0687], ["N", 0.6667, 0.8333, 0.0687], ["N", 0.5, 0.0, 0.0687], ["N", 0.6667, 0.3333, 0.0687], ["N", 0.8333, 0.6667, 0.0687], ["N", 0.8333, 0.1667, 0.0687], ["Ga", 0.0, 0.5, 0.1103], ["Ga", 0.1667, 0.8333, 0.1103], ["Ga", 0.0, 0.0, 0.1103], ["Ga", 0.1667, 0.3333, 0.1103], ["Ga", 0.3333, 0.6667, 0.1103], ["Ga", 0.3333, 0.1667, 0.1103], ["Ga", 0.5, 0.5, 0.1103], ["Ga", 0.6667, 0.8333, 0.1103], ["Ga", 0.5, 0.0, 0.1103], ["Ga", 0.6667, 0.3333, 0.1103], ["Ga", 0.8333, 0.6667, 0.1103], ["Ga", 0.8333, 0.1667, 0.1103], ["N", 0.1667, 0.6667, 0.1239], ["N", 0.3333, 1.0, 0.1239], ["N", 0.1667, 0.1667, 0.1239], ["N", 0.3333, 0.5, 0.1239], ["N", 0.5, 0.8333, 0.1239], ["N", 0.5, 0.3333, 0.1239], ["N", 0.6667, 0.6667, 0.1239], ["N", 0.8333, 1.0, 0.1239], ["N", 0.6667, 0.1667, 0.1239], ["N", 0.8333, 0.5, 0.1239], ["N", 0.0, 0.8333, 0.1239], ["N", 1.0, 0.3333, 0.1239], ["Ga", 0.1667, 0.6667, 0.1655], ["Ga", 0.3333, 1.0, 0.1655], ["Ga", 0.1667, 0.1667, 0.1655], ["Ga", 0.3333, 0.5, 0.1655], ["Ga", 0.5, 0.8333, 0.1655], ["Ga", 0.5, 0.3333, 0.1655], ["Ga", 0.6667, 0.6667, 0.1655], ["Ga", 0.8333, 1.0, 0.1655], ["Ga", 0.6667, 0.1667, 0.1655], ["Ga", 0.8333, 0.5, 0.1655], ["Ga", 0.0, 0.8333, 0.1655], ["Ga", 1.0, 0.3333, 0.1655], ["N", 0.0, 0.5, 0.179], ["N", 0.1667, 0.8333, 0.179], ["N", 0.0, 0.0, 0.179], ["N", 0.1667, 0.3333, 0.179], ["N", 0.3333, 0.6667, 0.179], ["N", 0.3333, 0.1667, 0.179], ["N", 0.5, 0.5, 0.179], ["N", 0.6667, 0.8333, 0.179], ["N", 0.5, 0.0, 0.179], ["N", 0.6667, 0.3333, 0.179], ["N", 0.8333, 0.6667, 0.179], ["N", 0.8333, 0.1667, 0.179], ["Ga", 0.0, 0.5, 0.2206], ["Ga", 0.1667, 0.8333, 0.2206], ["Ga", 0.0, 0.0, 0.2206], ["Ga", 0.1667, 0.3333, 0.2206], ["Ga", 0.3333, 0.6667, 0.2206], ["Ga", 0.3333, 0.1667, 0.2206], ["Ga", 0.5, 0.5, 0.2206], ["Ga", 0.6667, 0.8333, 0.2206], ["Ga", 0.5, 0.0, 0.2206], ["Ga", 0.6667, 0.3333, 0.2206], ["Ga", 0.8333, 0.6667, 0.2206], ["Ga", 0.8333, 0.1667, 0.2206], ["N", 0.1667, 0.6667, 0.2342], ["N", 0.3333, 1.0, 0.2342], ["N", 0.1667, 0.1667, 0.2342], ["N", 0.3333, 0.5, 0.2342], ["N", 0.5, 0.8333, 0.2342], ["N", 0.5, 0.3333, 0.2342], ["N", 0.6667, 0.6667, 0.2342], ["N", 0.8333, 1.0, 0.2342], ["N", 0.6667, 0.1667, 0.2342], ["N", 0.8333, 0.5, 0.2342], ["N", 0.0, 0.8333, 0.2342], ["N", 1.0, 0.3333, 0.2342], ["H", 0.3333, 1.0, 0.2559], ["H", 0.1667, 0.1667, 0.2559], ["H", 0.3333, 0.5, 0.2559], ["H", 0.5, 0.8333, 0.2559], ["H", 0.6667, 0.6667, 0.2559], ["H", 0.6667, 0.1667, 0.2559], ["H", 0.8333, 0.5, 0.2559], ["H", 0.0, 0.8333, 0.2559], ["H", 1.0, 0.3333, 0.2559], ["O", 0.7016, 0.3211, 0.7394], ["Zn", 0.1423, 0.6108, 0.7672], ["Ho", 0.5046, 0.1907, 0.934], ["Zn", 0.8536, 0.0777, 0.7631], ["Zn", 0.6456, 0.3806, 0.8222], ["O", 0.6594, 0.8383, 0.6365], ["Ho", 0.7182, 0.6858, 0.7785], ["O", 0.9478, 0.176, 0.8025], ["O", 0.4706, 0.0765, 0.7986], ["O", 0.3391, 0.6844, 0.9591], ["O", 0.3883, 0.2471, 0.9023], ["O", 0.1509, 0.7511, 0.7418], ["Ho", 0.161, 0.299, 0.7715], ["Zn", 0.6411, 0.141, 0.6584], ["O", 0.2462, 0.7949, 0.9135], ["O", 0.8293, 0.4751, 0.8412], ["Zn", 0.0142, 0.2968, 0.9517], ["O", 0.3563, 0.3346, 0.7923], ["Zn", 0.1609, 0.6692, 0.6511], ["O", 0.2499, 0.5251, 0.7669], ["Zn", 0.8351, 0.5442, 0.8811], ["O", 0.4951, 0.678, 0.684], ["O", 0.4343, 0.8335, 0.7443], ["O", 0.8485, 0.6598, 0.743], ["Zn", 0.336, 0.5222, 0.9421], ["O", 0.6665, 0.3515, 0.9604], ["Ho", 0.8187, 0.0026, 0.6674], ["O", 0.8263, 0.6624, 0.637], ["O", 0.9519, 0.7761, 0.7979], ["O", 0.1372, 0.0627, 0.7789], ["Zn", 0.9913, 0.3127, 0.6491], ["O", 0.1932, 0.3467, 0.9646], ["Ho", 0.9756, 0.0539, 0.8778], ["Zn", 0.1638, 0.6684, 0.9456], ["O", 0.8241, 0.1856, 0.9617], ["O", 0.1682, 0.3375, 0.6321], ["O", 0.9968, 0.9928, 0.638], ["O", 0.7425, 0.1943, 0.8441], ["Zn", 0.2558, 0.159, 0.7134], ["O", 0.8585, 0.857, 0.912], ["O", 0.1342, 0.09, 0.8419], ["Zn", 0.7176, 0.6466, 0.7126], ["O", 0.3252, 0.1522, 0.634], ["O", 0.6143, 0.6575, 0.8178], ["O", 0.1374, 0.0345, 0.9011], ["O", 0.1381, 0.959, 0.7073], ["Ho", 0.5117, 0.3773, 0.7432], ["Zn", 0.4962, 0.4, 0.8759], ["O", 0.0027, 0.713, 0.8855], ["O", 0.6664, 0.5225, 0.896], ["O", 0.4854, 0.2632, 0.844], ["O", 0.9715, 0.5027, 0.7887], ["O", 0.0312, 0.02, 0.9599], ["O", 0.1594, 0.8352, 0.6347], ["O", 0.4326, 0.835, 0.868], ["O", 0.8177, 0.156, 0.6345], ["O", 0.2009, 0.5141, 0.7002], ["Ho", 0.2029, 0.7539, 0.868], ["O", 0.0837, 0.7722, 0.9638], ["O", 0.3008, 0.2879, 0.6798], ["O", 0.5588, 0.0869, 0.8979], ["O", 0.6826, 0.0781, 0.7612], ["Zn", 0.766, 0.0549, 0.8225], ["O", 0.4904, 0.0087, 0.9569], ["O", 0.3182, 0.6515, 0.6344], ["O", 0.809, 0.8052, 0.6862], ["Zn", 0.5792, 0.1774, 0.7664], ["Zn", 0.2334, 0.456, 0.8664], ["Zn", 0.0214, 0.35, 0.8987], ["Zn", 0.8273, 0.3656, 0.9442], ["O", 0.2769, 0.3225, 0.7337], ["O", 0.0154, 0.4842, 0.9599], ["Ho", 0.209, 0.2096, 0.9314], ["Zn", 0.105, 0.3134, 0.7104], ["Zn", 0.521, 0.9155, 0.7794], ["O", 0.5029, 0.4967, 0.6374], ["O", 0.68, 0.3305, 0.6383], ["O", 0.4181, 0.5077, 0.8563], ["O", 0.8101, 0.9339, 0.8472], ["O", 0.6631, 0.4543, 0.7847], ["O", 0.5745, 0.906, 0.8177], ["O", 0.3372, 0.1701, 0.9604], ["O", 0.2201, 0.4263, 0.9094], ["O", 0.5637, 0.6048, 0.7451], ["O", 0.0134, 0.1971, 0.6782], ["Ho", 0.5738, 0.7563, 0.8544], ["O", 0.6882, 0.8449, 0.9587], ["Ho", 0.9704, 0.9759, 0.811], ["Zn", 0.6541, 0.6768, 0.6566], ["O", 0.5959, 0.4572, 0.6997], ["Ho", 0.9577, 0.3664, 0.8295], ["Ho", 0.0334, 0.8666, 0.7503], ["O", 0.0029, 0.4859, 0.6348], ["Ho", 0.3617, 0.9519, 0.718], ["O", 0.2847, 0.9621, 0.8472], ["Ho", 0.3967, 0.6338, 0.73], ["Ho", 0.3247, 0.4912, 0.6635], ["Zn", 0.9277, 0.6182, 0.8147], ["Ho", 0.6604, 0.6733, 0.9262], ["O", 0.971, 0.2448, 0.741], ["Zn", 0.8569, 0.9936, 0.9416], ["O", 0.8658, 0.3841, 0.9035], ["O", 0.9878, 0.6287, 0.6803], ["Zn", 0.3354, 0.9891, 0.6518], ["O", 0.2977, 0.8035, 0.682], ["Zn", 0.1294, 0.6451, 0.7064], ["Zn", 0.831, 0.4853, 0.7597], ["O", 0.5459, 0.7343, 0.9023], ["Zn", 0.7317, 0.2245, 0.8837], ["Zn", 0.16, 0.1706, 0.6516], ["Zn", 0.847, 0.505, 0.6524], ["Ho", 0.3114, 0.1315, 0.8094], ["Ho", 0.5048, 0.0318, 0.8446], ["O", 0.5019, 0.5264, 0.9581], ["Zn", 0.4502, 0.4835, 0.8165], ["Ho", 0.4684, 0.8687, 0.9188], ["O", 0.8527, 0.9074, 0.7676], ["O", 0.9774, 0.1659, 0.9178], ["Zn", 0.7693, 0.1973, 0.725], ["O", 0.7118, 0.0882, 0.6911], ["O", 0.4961, 0.9794, 0.6351], ["O", 0.0333, 0.2742, 0.8623], ["O", 0.1388, 0.5504, 0.8488], ["Zn", 0.2805, 0.1043, 0.8716], ["Ho", 0.0445, 0.8436, 0.9227], ["Zn", 0.4694, 0.809, 0.6581], ["Ho", 0.5, 0.3152, 0.665], ["O", 0.4015, 0.1437, 0.7412], ["O", 0.4603, 0.1122, 0.682], ["Ho", 0.003, 0.828, 0.668]]}, "definitions": "The barrier for holes is the channel's valence edge less the insulator's, and that for electrons is the insulator's conduction edge less the channel's. By our own rule, the glass's valence edge passes over one filled level for every 20 anions, which in oxides usually puts it 0.2 to 0.7 eV under the highest, and with nitrogen can put it further. Its conduction edge passes over up to as many empty levels that are spread over fewer than ten atoms.", "run_times": ["r²SCAN and HSE06 on the channel's crystal in our DFT code (4 atoms): 11 s on 16 vCPUs (Intel Xeon).", "melt, quench and vibrations of the glass with PET-MAD, 6 runs (121 atoms): 2,553 to 4,402 s each on 4 vCPUs (AMD EPYC).", "r²SCAN relaxation of the glass in our DFT code, 6 runs (121 atoms): 184 to 1,174 s each on 16 vCPUs (AMD EPYC, Intel Xeon).", "levels of the glass in our DFT code, once with HSE06 and twice with dielectric-dependent PBE0, 6 runs (121 atoms): 358 to 782 s each on 16 vCPUs (AMD EPYC, Intel Xeon).", "melt and quench of the insulator on the channel with PET-MAD, 10 runs (298 atoms): 1,143 to 1,943 s each on 16 vCPUs (AMD EPYC).", "r²SCAN relaxation of the stack in our DFT code, 10 runs (388 atoms): 489 to 1,181 s each on 16 vCPUs (AMD EPYC, Intel Xeon)."]}